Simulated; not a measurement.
{"formula": "Sc8RhAg2", "space_group": "C2/m", "property": "plasma frequency and Fermi velocity", "method": {"name": "r²SCAN", "program": "The DFT code and BoltzTraP2 26.3.1", "known_error": "In our tests on 28 metals, its plasma frequencies missed the measured ones by 13% in the median and were mostly too high, most of all in the magnets Fe and FeSn, at 1.7 and 2.6 times the measured."}, "notes": ["BoltzTraP2 interpolated the bands from 684 irreducible k-points. The sums over the Fermi surface are at 300 K, without spin–orbit coupling. The plasma frequency is Drude's, unscreened. All electrons are taken to have one mean free path λ, which isn't calculated. Correlations that make electrons heavier are left out.", "These are the figures of the magnetic order that is given, and can change much with that order."], "caution": "The crystal's structure or ground state is in some doubt; see the notes after the results.", "values": {"plasma_frequency_eV": 1.48, "rms_fermi_velocity_1e5_m_per_s": 1.97, "resistivity_times_mean_free_path_1e-16_ohm_m2": 47.3, "lowest_plasma_frequency_eV": 1.39, "highest_plasma_frequency_eV": 1.53, "resistivity_times_mean_free_path_along_best_axis_1e-16_ohm_m2": 42.0, "resistivity_times_mean_free_path_along_worst_axis_1e-16_ohm_m2": 53.9, "spin_polarisation_of_current_percent": 45}, "structure": {"cell": {"a": 16, "b": 4.884, "c": 6.411, "beta": 109.18}, "sites": [["Sc", "4i", 0.0931, 0, 0.4358], ["Sc", "4i", 0.1609, 0, 0.9628], ["Sc", "4i", 0.3051, 0, 0.7078], ["Sc", "4i", 0.4746, 0, 0.2143], ["Rh", "2a", 0, 0, 0], ["Ag", "4i", 0.3174, 0, 0.2971]], "relaxed_in": "r²SCAN", "starting_structure": "a calculated one from the Alexandria database"}, "ground_state": {"method": "r²SCAN", "program": "dft", "energy_above_hull_meV_per_atom": 16, "magnetic_order": "ferromagnetic", "kind_of_order_is_decided_in_this_method": false}, "notes_on_the_results": {"notes": ["The plasma frequency is 1.53 eV along b, 1.52 at 18° from [10−1] and 1.39 at 30° from [101], with a root mean square of 1.48.", "The resistivity times λ is 42.0 × 10⁻¹⁶ Ω m² along b, 47.5 at 11° from a and 53.9 at 11° from the normal to the ab plane, with a harmonic mean of 47.3.", "The mean plasma frequency is 1.26 eV for the majority spin and 0.78 eV for the minority spin, which add in squares. In these sums the two spins have 0.34 and 0.13 states per eV and atom, with root-mean-square velocities of 1.97 and 1.97 × 10⁵ m/s. With one relaxation time, the current's spin polarisation is 45%, in favour of the majority spin.", "The remaining notes are on the crystal's structure and ground state.", "The magnetic order is undecided, since the lowest states are too close to rank with confidence. DFT often gives a metal weak moments that the real one lacks, so this one's may not be real."]}, "run_times": {"this_property": ["r²SCAN single point with band energies, 6 runs (11 atoms, 432 k-points, spin-polarised): from 40 s (bands at 94 k-points) to 75 s (bands at 320 k-points) on 16 vCPUs (AMD EPYC), summing to 5.3 min.", "BoltzTraP2, band interpolation and Boltzmann transport, 3 runs (11 atoms, 16 bands): from 4 s (94 irreducible k-points) to 6 s (684 irreducible k-points) on 4 vCPUs (Intel Xeon), summing to 15 s.", "Together these used 85 vCPU-minutes."]}}